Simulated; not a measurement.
{"material": "amorphous SiO₂/largely crystalline HfO₂ with an oxide layer of 50% In and 50% Ti", "family": "dipole layers between amorphous silica and largely crystalline hafnia", "design": {"dopant": "In", "codopant": "Ti", "share": 50}, "added_cations_1e14_per_cm2": {"In": 3.63, "Ti": 3.63}, "method": "Learned potentials made this structure. NEP89 quenched the two films, and PET-MAD relaxed them, and then, with every mass set to 25 u, melted the middle of the stack at 5000 K, held it at 3200 K for 4.5 ps, cooled it to 1400 K in 9 ps and then to 100 K, and relaxed it. r²SCAN at 500 eV (PAW, Γ point, dipole correction) then relaxed it for up to 12 steps, towards 0.12 eV/Å. Atoms tagged 0 stayed where the potentials put them, and those tagged 2 moved as one body. The undoped stacks' and crystalline oxides' values were calculated beforehand in the DFT code, with the same PAW files. A threshold shift is the vacuum step of a blank, which is the same stack with a layer of HfO₂, less this stack's.", "check_against_measurements": "This method missed its check: for six elements, differences between mean shifts were 0.32 V off, where 0.25 was allowed and predicting no change gives 0.44. That supports a large change's direction, and not its size. The other quantities are unchecked. No measured shift was compared for In. Measured with Ti alone, in other stacks: about +0.25 V for 1 nm of its oxide (Maeng et al., Applied Physics Letters 96, 082905, 2010).", "limits": "There is no silicon channel, gate metal or fixed charge, and the layer was put at the interface by hand. The potentials have no explicit long-range electrostatics. PET-MAD's energies favour large dipoles more than r²SCAN's do, so it probably exaggerates differences between layers. The slab's free faces can set its gap. The melt's height is fixed by an assumed volume for each oxide, which the added thickness mostly repeats.", "note": "This is one small glass. Its step scatters from glass to glass by 0.6 to 1.2 V, depending on the layer, so only the mean of many is a prediction. A state's shares are as the DFT code divides it among the atoms, and another division would give other shares.", "zero_of_the_shifts": "The blank only adds HfO₂ to HfO₂, which should shift nothing, yet its vacuum step lies 0.26 ± 0.05 V from that of the stack with no layer, for an unknown cause. So the zero of these shifts is unsure by about that much, and those from the blank were mostly more negative than the measured ones. This layer's mean shift is negative from the blank and positive from the stack with no layer, so the calculation doesn't show which way it moves a threshold.", "threshold_shift_of_all_cells_V": {"mean": -0.048, "standard_error": 0.059, "cells": 126, "mean_from_the_stack_with_no_layer": 0.223}, "r2SCAN": {"vacuum_step_hafnia_less_silica_eV": -0.776, "slab_gap_eV": 3.347, "highest_filled_state_shares": {"O": 0.94, "Si": 0.0, "Hf": 0.02, "In": 0.01, "Ti": 0.02}, "lowest_empty_state_shares": {"O": 0.19, "Si": 0.0, "Hf": 0.02, "In": 0.02, "Ti": 0.76}, "threshold_shift_V": -0.641, "largest_force_left_eV_per_angstrom": 0.11, "dopants": {"In": {"effective_coordination_number": 4.62, "oxygen_bond_angstrom": 2.121, "share_of_its_oxygens_on_Si": 0.39, "share_of_its_oxygens_on_Hf": 0.5}, "Ti": {"effective_coordination_number": 4.54, "oxygen_bond_angstrom": 1.884, "share_of_its_oxygens_on_Si": 0.19, "share_of_its_oxygens_on_Hf": 0.5}}, "Si_O_Si_bridges": 42, "oxygens_on_one_Si": 13, "O_O_bonds": 0}, "structure_from_the_learned_potentials": {"cell_angstrom": [10.5, 10.5, 29.0], "elements": "O O O O O O Si O O O O O Si Si O O Si O O Si O O Si Si O O O Si O Si Si O O O O O Si O O O Si O O Si Si Si O Si Si Si Si Si O O Si Si O O O O O Si O O Si O O O O O O O Hf O Hf Hf O Hf Hf Hf O Hf O O O O O O O Hf Hf O Hf Hf O O O O Hf O O O Hf O O O O Hf O O O O O Hf O O O Hf Hf Hf O Hf O O O Hf Hf O O O O O O O O O O Hf Hf O O O Hf O O In Ti Ti O In O O O O O O O Ti O O Ti O In O In O", "tags": "1101110100001111010000111111010101100110101000101111100111111001100000012111212122221221212121112122112121121112211121111222212211221222212111221111111111111111111111", "positions_angstrom": [[9.403, 3.252, 11.496], [0.906, 5.17, 16.407], [5.738, 10.232, 6.338], [8.593, 6.309, 16.257], [2.779, 3.479, 11.717], [4.493, 1.701, 10.578], [6.43, 6.566, 7.566], [1.955, 6.596, 11.798], [1.25, 0.537, 7.451], [0.655, 1.933, 5.33], [3.642, 8.702, 6.776], [6.142, 5.999, 9.088], [5.768, 4.548, 11.899], [5.051, 6.654, 10.082], [10.069, 1.287, 9.132], [8.804, 5.026, 13.445], [0.728, 7.141, 7.967], [2.296, 2.039, 9.346], [9.621, 7.134, 5.42], [8.644, 1.46, 8.305], [10.139, 5.967, 7.724], [3.02, 0.403, 5.658], [3.944, 2.413, 11.952], [7.456, 0.698, 12.994], [7.98, 7.737, 12.792], [7.491, 1.425, 11.558], [10.33, 8.269, 11.846], [9.845, 4.586, 12.348], [0.461, 9.756, 5.225], [6.471, 7.235, 12.637], [0.999, 1.764, 8.488], [4.612, 5.369, 11.034], [2.16, 6.698, 7.315], [0.869, 7.382, 9.556], [6.985, 4.055, 11.007], [4.944, 6.432, 6.852], [1.363, 0.512, 5.834], [7.871, 2.508, 9.252], [7.183, 9.938, 18.108], [7.773, 0.113, 8.079], [3.424, 0.913, 9.632], [8.379, 9.39, 5.908], [5.812, 3.88, 15.433], [7.14, 9.61, 6.966], [4.124, 10.233, 6.715], [3.674, 7.267, 7.487], [6.073, 10.339, 13.116], [10.28, 2.947, 6.315], [0.548, 7.008, 11.09], [9.306, 8.63, 13.037], [2.584, 10.364, 12.319], [7.987, 2.794, 10.839], [10.038, 5.743, 11.198], [0.056, 8.493, 7.372], [9.87, 8.713, 5.919], [4.9, 9.334, 13.609], [9.822, 8.829, 17.515], [1.236, 10.336, 13.133], [3.438, 1.214, 12.963], [6.315, 5.645, 12.972], [7.558, 1.756, 14.168], [9.252, 5.818, 6.368], [8.962, 2.128, 6.853], [3.678, 9.182, 12.572], [8.899, 10.184, 17.997], [9.746, 4.379, 5.724], [3.961, 7.389, 9.082], [6.796, 8.162, 7.629], [7.65, 5.815, 6.774], [4.055, 0.388, 8.209], [0.745, 3.134, 7.631], [2.62, 10.42, 10.667], [5.151, 6.731, 22.245], [1.79, 7.64, 16.373], [5.315, 0.576, 18.384], [7.385, 1.905, 16.159], [5.15, 2.847, 23.718], [6.968, 8.483, 19.672], [3.4, 4.143, 23.348], [1.728, 0.562, 18.184], [1.651, 2.848, 23.72], [6.902, 9.394, 23.346], [10.401, 0.364, 21.96], [6.901, 2.893, 21.764], [3.485, 1.676, 18.165], [5.153, 8.099, 23.716], [5.15, 0.039, 23.77], [1.576, 9.415, 19.408], [3.399, 2.892, 21.763], [8.336, 5.81, 18.236], [3.401, 9.393, 23.346], [8.846, 9.46, 19.669], [6.898, 4.143, 23.348], [10.322, 2.663, 19.561], [5.135, 7.002, 20.149], [8.92, 4.167, 19.308], [3.401, 0.365, 21.956], [1.68, 1.691, 20.084], [8.649, 6.729, 22.246], [10.404, 8.144, 21.759], [4.834, 6.282, 16.327], [8.567, 1.867, 20.218], [10.401, 9.391, 23.347], [2.876, 3.106, 15.567], [3.402, 5.616, 21.959], [8.449, 3.523, 16.434], [5.185, 1.801, 20.088], [1.65, 6.729, 22.244], [8.8, 10.207, 13.113], [6.657, 4.685, 18.204], [5.026, 4.373, 19.925], [8.651, 8.098, 23.717], [8.65, 0.04, 23.775], [6.97, 3.197, 19.681], [0.909, 2.641, 17.685], [1.623, 4.256, 19.62], [10.402, 2.891, 21.766], [10.4, 7.316, 16.204], [10.423, 8.138, 19.615], [3.448, 8.456, 19.68], [9.978, 8.48, 14.531], [5.152, 1.48, 22.245], [3.402, 8.142, 21.761], [1.65, 5.289, 23.771], [5.15, 5.289, 23.772], [3.386, 3.141, 19.592], [1.651, 1.479, 22.247], [8.652, 2.848, 23.72], [6.708, 7.123, 18.237], [10.132, 0.743, 18.513], [8.647, 5.289, 23.774], [6.899, 5.615, 21.958], [0.782, 4.499, 13.142], [6.904, 8.144, 21.76], [1.65, 8.098, 23.715], [6.903, 0.367, 21.958], [1.652, 0.039, 23.773], [1.84, 5.706, 18.29], [10.4, 4.143, 23.35], [4.203, 9.636, 15.039], [3.497, 6.984, 18.326], [8.597, 6.943, 20.05], [8.653, 1.481, 22.249], [10.398, 5.616, 21.96], [10.407, 6.538, 18.26], [0.021, 0.294, 14.829], [4.228, 4.647, 15.712], [2.429, 5.034, 12.652], [1.683, 6.981, 20.093], [3.563, 1.143, 15.506], [5.445, 1.087, 16.321], [0.108, 2.345, 14.863], [3.484, 5.269, 14.096], [3.607, 4.53, 17.824], [8.784, 0.412, 16.41], [5.163, 3.243, 12.628], [5.223, 9.56, 19.848], [1.012, 3.333, 16.0], [5.589, 7.893, 13.81], [3.684, 9.656, 17.875], [5.152, 5.782, 18.628], [6.844, 1.984, 18.164], [3.768, 8.084, 16.383], [5.84, 7.596, 11.168], [7.673, 4.829, 15.055], [1.698, 0.322, 16.176]]}, "structure_after_r2SCAN": {"cell_angstrom": [10.5, 10.5, 29.0], "elements": "O O O O O O Si O O O O O Si Si O O Si O O Si O O Si Si O O O Si O Si Si O O O O O Si O O O Si O O Si Si Si O Si Si Si Si Si O O Si Si O O O O O Si O O Si O O O O O O O Hf O Hf Hf O Hf Hf Hf O Hf O O O O O O O Hf Hf O Hf Hf O O O O Hf O O O Hf O O O O Hf O O O O O Hf O O O Hf Hf Hf O Hf O O O Hf Hf O O O O O O O O O O Hf Hf O O O Hf O O In Ti Ti O In O O O O O O O Ti O O Ti O In O In O", "tags": "1101110100001111010000111111010101100110101000101111100111111001100000012111212122221221212121112122112121121112211121111222212211221222212111221111111111111111111111", "positions_angstrom": [[9.379, 3.215, 11.453], [0.803, 5.173, 16.233], [5.738, 10.232, 6.338], [8.521, 6.317, 16.101], [2.735, 3.458, 11.681], [4.476, 1.689, 10.565], [6.43, 6.566, 7.566], [1.93, 6.593, 11.78], [1.25, 0.537, 7.451], [0.655, 1.933, 5.33], [3.642, 8.702, 6.776], [6.142, 5.999, 9.088], [5.722, 4.517, 11.879], [5.032, 6.633, 10.069], [10.068, 1.282, 9.127], [8.741, 5.032, 13.328], [0.728, 7.141, 7.967], [2.305, 2.057, 9.318], [9.621, 7.134, 5.42], [8.644, 1.46, 8.305], [10.139, 5.967, 7.724], [3.02, 0.403, 5.658], [3.897, 2.394, 11.924], [7.403, 0.664, 12.848], [7.944, 7.681, 12.734], [7.459, 1.378, 11.408], [10.266, 8.229, 11.747], [9.821, 4.555, 12.288], [0.461, 9.756, 5.225], [6.434, 7.205, 12.611], [0.999, 1.764, 8.488], [4.588, 5.334, 10.99], [2.16, 6.698, 7.315], [0.889, 7.383, 9.538], [6.95, 4.029, 11.004], [4.944, 6.432, 6.852], [1.363, 0.512, 5.834], [7.875, 2.557, 9.192], [7.123, 9.958, 17.925], [7.773, 0.113, 8.079], [3.413, 0.915, 9.609], [8.379, 9.39, 5.908], [5.754, 3.839, 15.335], [7.14, 9.61, 6.966], [4.124, 10.233, 6.715], [3.674, 7.267, 7.487], [6.02, 10.312, 12.964], [10.28, 2.947, 6.315], [0.534, 6.976, 11.049], [9.251, 8.606, 12.931], [2.54, 10.322, 12.24], [7.963, 2.786, 10.787], [10.062, 5.682, 11.118], [0.056, 8.493, 7.372], [9.87, 8.713, 5.919], [4.859, 9.318, 13.496], [9.776, 8.832, 17.345], [1.186, 10.28, 13.033], [3.381, 1.177, 12.908], [6.252, 5.619, 12.958], [7.49, 1.747, 13.998], [9.252, 5.818, 6.368], [8.962, 2.128, 6.853], [3.645, 9.144, 12.453], [8.845, 10.186, 17.816], [9.746, 4.379, 5.724], [3.961, 7.389, 9.082], [6.796, 8.162, 7.629], [7.65, 5.815, 6.774], [4.055, 0.388, 8.209], [0.745, 3.134, 7.631], [2.578, 10.416, 10.597], [5.081, 6.782, 22.05], [1.743, 7.574, 16.258], [5.248, 0.591, 18.208], [7.319, 1.89, 15.989], [5.08, 2.898, 23.523], [6.904, 8.516, 19.484], [3.331, 4.194, 23.153], [1.654, 0.578, 18.005], [1.581, 2.898, 23.526], [6.832, 9.445, 23.151], [10.331, 0.415, 21.765], [6.831, 2.944, 21.569], [3.416, 1.692, 17.971], [5.084, 8.15, 23.521], [5.081, 0.09, 23.575], [1.512, 9.443, 19.238], [3.329, 2.943, 21.568], [8.275, 5.841, 18.078], [3.331, 9.444, 23.151], [8.788, 9.489, 19.484], [6.829, 4.194, 23.153], [10.254, 2.698, 19.361], [5.082, 7.046, 19.964], [8.863, 4.196, 19.121], [3.331, 0.416, 21.761], [1.616, 1.732, 19.885], [8.579, 6.78, 22.051], [10.334, 8.195, 21.565], [4.802, 6.265, 16.198], [8.498, 1.901, 20.018], [10.331, 9.442, 23.152], [2.8, 3.115, 15.378], [3.332, 5.667, 21.764], [8.403, 3.489, 16.257], [5.111, 1.845, 19.893], [1.581, 6.78, 22.049], [8.732, 10.169, 12.966], [6.608, 4.706, 18.042], [4.936, 4.416, 19.733], [8.582, 8.149, 23.522], [8.581, 0.091, 23.58], [6.907, 3.213, 19.488], [0.856, 2.645, 17.474], [1.545, 4.282, 19.404], [10.332, 2.942, 21.571], [10.351, 7.275, 16.043], [10.363, 8.167, 19.43], [3.383, 8.478, 19.494], [9.94, 8.47, 14.408], [5.082, 1.531, 22.05], [3.332, 8.193, 21.566], [1.581, 5.34, 23.576], [5.081, 5.34, 23.578], [3.31, 3.164, 19.394], [1.581, 1.53, 22.053], [8.582, 2.9, 23.526], [6.642, 7.148, 18.056], [10.064, 0.771, 18.309], [8.577, 5.34, 23.579], [6.83, 5.666, 21.763], [0.735, 4.481, 13.126], [6.835, 8.195, 21.566], [1.581, 8.149, 23.52], [6.834, 0.418, 21.763], [1.582, 0.09, 23.578], [1.774, 5.734, 18.093], [10.33, 4.194, 23.155], [4.124, 9.633, 14.897], [3.448, 6.986, 18.165], [8.528, 6.986, 19.868], [8.583, 1.532, 22.054], [10.329, 5.666, 21.765], [10.335, 6.548, 18.094], [-0.041, 0.275, 14.708], [4.178, 4.621, 15.624], [2.377, 5.017, 12.618], [1.623, 7.01, 19.894], [3.489, 1.143, 15.352], [5.384, 1.072, 16.139], [0.052, 2.315, 14.672], [3.446, 5.307, 14.018], [3.533, 4.533, 17.633], [8.719, 0.388, 16.22], [5.11, 3.219, 12.612], [5.156, 9.594, 19.667], [0.94, 3.341, 15.798], [5.558, 7.892, 13.767], [3.619, 9.656, 17.694], [5.099, 5.81, 18.452], [6.767, 1.996, 17.98], [3.714, 8.069, 16.217], [5.805, 7.575, 11.152], [7.596, 4.822, 14.935], [1.649, 0.3, 16.008]]}, "run_times": ["melt and quench of 2 cells with the learned potential PET-MAD, 64 runs (166 atoms): 2,006 to 6,057 s each on 4 vCPUs (AMD EPYC, Intel Xeon).", "r²SCAN relaxation, 127 runs (166 atoms): 87 to 971 s each on 16 vCPUs (AMD EPYC, Intel Xeon).", "HSE06 single point, 4 runs (166 atoms): 554 to 1,938 s each on 16 vCPUs (AMD EPYC, Intel Xeon)."]}